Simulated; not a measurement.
{"formula": "K2Ni3F8", "space_group": "C2/m", "property": "relaxed structure and formation energy", "method": {"name": "r²SCAN+U (U = 2.4 eV on Ni)", "program": "dft", "known_error": "On oxides and halides with a U in our tests, it missed measured formation enthalpies by 0.03 eV per atom and volumes by 1% on average. Its competing phases and elements may have used any of our builds. Put on one zero, their energies agreed within 0.13 meV per atom in nine of ten, but about one magnetic run in fifty ended in another state."}, "notes": ["A learned potential took the relaxation's first steps, and DFT finished it. No distortion of lower symmetry was looked for, except any that an order of spins or orbitals brings, so the crystal may be unstable against one.", "The hull is built from a list of measured and predicted phases of these elements, in the same method. Most of those were relaxed by a learned potential and then loosely by DFT, which in a few left the potential's cell as it was.", "The energies of the metals with a U, and of O₂, F₂ and Cl₂, each have a shift that is fitted to measured formation enthalpies.", "In our tests on fluorides of Cr and Co, the method favoured the metal's higher valence by about 0.2 eV per metal atom, which bears on the energy above the hull.", "A label such as Ni1 counts that element's sites, in the structure's order.", "The formation energy is relative to bcc K, Ni's fitted energy and F₂'s fitted energy.", "Our list of phases has no other structure of this formula, so none was compared.", "In our tests on five chlorides and bromides, the gap in r²SCAN with a U was up to 1.5 eV too narrow. We have tested no fluoride, whose gap may be several eV too narrow.", "r²SCAN+U can choose the wrong magnetic order, or give one to a crystal that really has none."], "caution": "Some of these results are doubtful; see the notes after them.", "values": {"formation_energy_eV_per_atom": -2.532, "energy_above_hull_meV_per_atom": 59, "band_gap_eV": 4.88, "gap_is_direct": false, "least_direct_gap_eV": 4.93, "density_g_per_cm3": 3.5, "volume_Å3_per_atom": 14.82, "magnetic_order": "ferromagnetic", "kind_of_order_is_decided_in_this_method": false, "net_moment_μB_per_formula_unit": 6.0, "dimensions_of_bonding": 3, "is_polar": false, "nearest_neighbours_Å": {"Ni–F": 1.99, "K–F": 2.53}, "neighbours": {"K": "6 F at 2.53 to 2.73 Å [distorted KF₆ trigonal prism]", "Ni1": "6 F (4 at 1.99 and 2 at 2.06 Å) [NiF₆ octahedron, angles 81 to 99°]", "Ni2": "6 F (2 at 1.99, 2 at 2.00 and 2 at 2.10 Å) [NiF₆ octahedron, angles 80 to 99°]", "F1": "3 Ni (1 at 2.06 and 2 at 2.10 Å) and 1 K at 2.65 Å", "F2": "2 Ni at 1.99 Å (99° apart) and 1 K at 2.53 Å", "F3": "2 Ni at 1.99 and 2.00 Å (102° apart) and 2 K at 2.55 and 2.73 Å"}, "shortest_distances_of_other_pairs_Å": {"Ni–Ni": 3.02, "K–Ni": 3.64, "K–K": 3.73}, "lowest_mixture_of_other_formulas": [{"formula": "KNiF3", "space_group": "Pm-3m", "share_of_atoms": 0.769, "formation_energy_eV_per_atom": -2.675, "structure_is_from": "the Materials Project"}, {"formula": "NiF2", "space_group": "P4_2/mnm", "share_of_atoms": 0.231, "formation_energy_eV_per_atom": -2.309, "structure_is_from": "the Materials Project"}], "energy_above_that_mixture_meV_per_atom": 59}, "structure": {"cell": {"a": 12.379, "b": 6.194, "c": 5.303, "beta": 108.67}, "sites": [["K", "4i", 0.2735, 0, 0.829], ["Ni", "2a", 0, 0, 0], ["Ni", "4h", 0, 0.2564, 0.5], ["F", "4i", 0.0895, 0, 0.4016], ["F", "4i", 0.4017, 0, 0.54], ["F", "8j", 0.0913, 0.2206, 0.8832]], "relaxed_in": "r²SCAN+U (U = 2.4 eV on Ni)", "before_relaxation": {"source": "a calculated one from the Alexandria database", "space_group": "C2/m", "cell": {"a": 12.43, "b": 6.28, "c": 5.374, "beta": 108.89}, "sites": [["K", "4i", 0.2754, 0, 0.8289], ["Ni", "2a", 0, 0, 0], ["Ni", "4h", 0, 0.2567, 0.5], ["F", "4i", 0.0902, 0, 0.4019], ["F", "4i", 0.4005, 0, 0.5358], ["F", "8j", 0.0914, 0.2196, 0.8831]]}}, "notes_on_the_results": {"notes": ["The lowest orders that were compared lie within 1 meV per magnetic atom of each other, so in this method the crystal would order only below about 10 K, if at all, unless other pairs of spins couple more strongly.", "Through its 6 F, each Ni shares edges with 4 Ni. That count leaves out K.", "The relaxed crystal is itself among the listed phases, one from Alexandria.", "The magnetic order is undecided, since the lowest states are too close to rank with confidence.", "Occupations of the d shells' natural orbitals, out of 1 for each spin, with U = 2.4 eV on Ni: Ni1, majority 1.00 × 5 and minority 1.00 × 3, 0.11, 0.09; Ni2, majority 1.00 × 5 and minority 1.00 × 3, 0.11, 0.10.", "The band gap runs from the top of the valence bands at the zone-boundary point k = (0, 0, 0.5) in the majority spin to the bottom of the conduction bands at a point near k = (0, 0.45, 0.5) in the other. The least direct gap within one spin lies at the zone-boundary point k = (0, 0, 0.5). Here k is in the reciprocal axes of the conventional cell."]}, "run_times": {"relaxation_and_ground_state": ["The learned potential PET-OMat, first guess at the structure, which DFT may not use (13 atoms): 12 s on 4 vCPUs (Intel Xeon).", "r²SCAN+U single point, 12 runs: from 8 s (13 atoms, 32 k-points, light settings) to 25 s (26 atoms, 24 k-points, spin-polarised, light settings) on 4 vCPUs (AMD EPYC), summing to 2.9 min.", "r²SCAN+U single point, 9 runs (spin-polarised): from 7 s (26 atoms, 24 k-points, light settings) to 21 s (26 atoms, 96 k-points) on 16 vCPUs, summing to 1.7 min.", "r²SCAN+U relaxation (13 atoms, 48 k-points, spin-polarised, 4 steps): 10 s on 16 vCPUs (AMD EPYC).", "r²SCAN+U single point with band energies, 2 runs (13 atoms, 192 k-points, spin-polarised): 12 s (bands at 14 k-points) and 23 s (bands at 109 k-points) on 16 vCPUs (AMD EPYC).", "Together these used 51 vCPU-minutes."]}}